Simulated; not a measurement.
{"material": "amorphous In₇₅Hf₂₅ oxide", "family": "amorphous oxide semiconductors", "design": {"base": "In", "second": "Hf", "second_percent": 25, "third": null, "third_percent": 0, "fourth": null, "fourth_percent": 0}, "nominal_atomic_percent": {"Hf": 9.52, "In": 28.57, "O": 61.9}, "method": "One cell of this glass, which learned potentials quenched from the melt and DFT then relaxed. One cell's values scatter about the glass's. Springs kept the hot anions from pairing. So fast a quench leaves more disorder than a real glass has, and the composition may really crystallise or unmix. VASP then calculated the cells in r²SCAN+rVV10 at one k-point, without spin. A cell counts as relaxed if no force is over 0.15 eV/Å. A learned potential proposes how the ions follow a strain or a field, and directions in which it slides are pinned. That can leave one cell's modulus a fifth too high. The moduli are Voigt's averages, an upper bound. Neighbours are counted within 1.32 times the cation's usual distance to its three nearest anions, and their means are over the cations. The mean bond length averages each kind of bond's median. The formation energy is from the elements' crystals and molecules, whose runs had their own cutoff and k-meshes, with no correction. The electrons' responses are plain r²SCAN's. The spectrum is of independent electrons on a finer mesh, with the empty bands raised by HSE06's shift. Tauc's line is fitted where α is 30,000 to 200,000 per cm, and no gap is given where it ends well below the cells' lowest transitions. The index is at 633 nm, from ε∞ in a finite field, with that spectrum's dispersion.", "check_against_measurements": {"summary": "Against measurements on dense films and bulk glasses of oxides and oxynitrides, this method's mean error, and its root-mean-square error in a change, were: density 1% low and 5% (45 cases); Young's modulus 18% low and 21% (29 cases); index 1% high and 3% (34 cases); dielectric constant κ 3% low and 37% (76 cases); Tauc gap 13% low and 23% (31 cases, and 1 with no value). Over amorphous materials of all sorts, they were 1% high and 2% for 50 bond lengths, and 1% high and 13% for 53 coordination numbers. No formation energy or thermal conductivity was compared.", "properties": {"density": {"bar": "met", "least_change_taken_as_resolved": "12%"}, "Young's modulus": {"bar": "missed, with an error in a change of 21% (23% among films), against a bar of 11% and 64% for predicting no change", "least_change_taken_as_resolved": "26%"}, "refractive index": {"bar": "missed, with an error in a change of 4.1% among films, against a bar of 3.5% and 19% for predicting no change", "least_change_taken_as_resolved": "7%"}, "dielectric constant κ": {"bar": "missed, with an error in a change of 37% (45% among films), against a bar of 15% and 90% for predicting no change", "least_change_taken_as_resolved": "57%"}, "mean bond length": {"bar": "missed, with an error in a change of 2.7% among films, against a bar of 2% and 22% for predicting no change", "least_change_taken_as_resolved": "4%"}, "mean coordination number": {"bar": "missed, with an error in a change of 13% (15% among films), against a bar of 10% and 69% for predicting no change", "least_change_taken_as_resolved": "17%"}}}, "atoms_in_the_cell": {"Hf": 9, "In": 28, "O": 60}, "density_g_per_cm3": 7.432, "youngs_modulus_gpa": 114.888, "mean_coordination": 5.595, "mean_bond_length_angstrom": 2.135, "formation_energy_ev_per_atom": -2.29, "bulk_modulus_gpa": 115.546, "shear_modulus_gpa": 43.052, "failures": [], "structure_from_the_learned_potential": {"cubic_cell_side_angstrom": 10.899, "positions_angstrom": {"Hf": [[5.986, 2.504, 4.784], [5.264, 7.437, 9.306], [9.033, 1.507, 10.163], [5.405, 8.122, 1.757], [10.597, 7.365, 5.272], [3.93, 1.028, 6.721], [1.091, 1.885, 7.929], [9.001, 9.425, 0.925], [8.269, 7.089, 8.307]], "In": [[3.122, 5.633, 0.183], [6.149, 1.158, 1.754], [7.39, 3.723, 7.75], [0.04, 3.945, 0.378], [2.675, 2.391, 2.848], [2.128, 8.861, 7.345], [6.311, 9.462, 6.861], [8.563, 4.849, 5.021], [3.54, 2.153, 10.466], [2.577, 5.576, 4.265], [7.418, 10.115, 3.947], [9.458, 1.674, 3.038], [0.249, 3.264, 5.297], [1.489, 8.172, 2.579], [6.116, 10.609, 9.767], [3.885, 4.555, 7.433], [8.304, 6.22, 2.107], [2.781, 9.185, 10.371], [1.191, 0.132, 4.644], [5.318, 4.717, 2.426], [0.046, 7.08, 10.621], [8.989, 1.039, 6.537], [5.844, 6.614, 5.215], [0.805, 0.932, 0.733], [10.183, 9.608, 8.636], [6.323, 4.376, 10.404], [4.246, 9.927, 4.135], [0.602, 5.507, 7.853]], "O": [[10.284, 2.702, 7.161], [0.648, 1.233, 2.753], [3.326, 5.214, 2.369], [1.855, 3.929, 7.513], [1.935, 2.822, 0.892], [7.984, 10.261, 5.885], [10.28, 1.158, 4.964], [5.913, 8.773, 4.877], [7.707, 0.224, 0.268], [3.615, 8.39, 2.834], [9.002, 10.431, 2.673], [1.047, 8.51, 9.226], [1.965, 1.554, 6.076], [5.504, 3.767, 8.511], [1.95, 3.631, 4.275], [4.516, 2.887, 6.115], [1.295, 7.142, 6.622], [8.791, 0.381, 8.487], [2.615, 0.212, 0.109], [5.811, 10.125, 2.509], [7.974, 3.119, 9.632], [8.87, 6.757, 4.112], [5.003, 9.105, 10.82], [9.644, 3.615, 3.828], [3.167, 10.066, 5.998], [10.572, 5.313, 5.875], [1.254, 5.251, 10.16], [9.873, 6.006, 8.945], [9.171, 8.299, 9.957], [3.968, 5.84, 5.724], [5.459, 0.218, 7.854], [6.135, 7.317, 7.181], [6.894, 8.871, 8.851], [9.54, 8.127, 6.988], [3.846, 6.031, 8.967], [2.141, 7.537, 0.623], [7.332, 1.521, 3.422], [7.125, 4.566, 1.444], [2.925, 0.417, 3.443], [5.021, 6.663, 0.41], [7.586, 2.546, 6.082], [9.994, 5.664, 1.034], [5.328, 0.618, 5.179], [7.52, 8.113, 1.473], [0.628, 9.053, 4.449], [6.934, 6.166, 9.518], [10.637, 8.44, 1.457], [0.143, 2.196, 9.768], [6.443, 4.536, 4.54], [3.079, 1.689, 8.512], [4.882, 2.614, 2.918], [0.714, 10.75, 7.646], [10.256, 10.69, 10.704], [5.412, 1.393, 10.794], [4.425, 3.94, 0.275], [0.913, 6.579, 3.746], [5.976, 6.654, 3.08], [9.677, 2.358, 1.039], [7.98, 5.481, 6.913], [3.808, 8.792, 8.569]]}}, "structure_relaxed_by_dft": {"cubic_cell_side_angstrom": 10.89, "positions_angstrom": {"Hf": [[5.992, 2.489, 4.79], [5.239, 7.431, 9.276], [9.019, 1.515, 10.165], [5.392, 8.106, 1.759], [10.58, 7.351, 5.264], [3.908, 1.029, 6.714], [1.082, 1.906, 7.941], [8.986, 9.417, 0.918], [8.246, 7.127, 8.291]], "In": [[3.112, 5.617, 0.194], [6.141, 1.153, 1.762], [7.464, 3.795, 7.755], [0.037, 3.932, 0.388], [2.69, 2.403, 2.863], [2.111, 8.855, 7.331], [6.282, 9.488, 6.855], [8.568, 4.821, 4.983], [3.528, 2.152, 10.462], [2.593, 5.606, 4.271], [7.417, 10.087, 3.949], [9.454, 1.655, 3.051], [0.274, 3.258, 5.297], [1.477, 8.17, 2.572], [6.1, 10.598, 9.778], [3.904, 4.535, 7.424], [8.296, 6.218, 2.093], [2.776, 9.165, 10.365], [1.194, 0.124, 4.649], [5.326, 4.71, 2.442], [0.04, 7.064, 10.601], [8.974, 1.057, 6.544], [5.907, 6.587, 5.247], [0.806, 0.915, 0.758], [10.179, 9.61, 8.627], [6.312, 4.383, 10.392], [4.245, 9.906, 4.128], [0.61, 5.507, 7.848]], "O": [[10.264, 2.724, 7.169], [0.651, 1.226, 2.773], [3.331, 5.209, 2.372], [1.86, 3.915, 7.516], [1.928, 2.821, 0.906], [7.96, 10.282, 5.893], [10.269, 1.148, 4.975], [5.913, 8.747, 4.88], [7.701, 0.228, 0.284], [3.601, 8.364, 2.841], [9.004, 10.4, 2.676], [1.041, 8.49, 9.21], [1.947, 1.565, 6.069], [5.55, 3.772, 8.48], [1.974, 3.655, 4.285], [4.507, 2.872, 6.102], [1.314, 7.12, 6.589], [8.782, 0.386, 8.492], [2.608, 0.206, 0.095], [5.805, 10.105, 2.506], [7.997, 3.146, 9.637], [8.862, 6.761, 4.104], [4.99, 9.083, 10.811], [9.671, 3.602, 3.803], [3.145, 10.059, 5.981], [10.552, 5.304, 5.872], [1.239, 5.237, 10.144], [9.828, 5.988, 8.9], [9.165, 8.286, 9.943], [4.012, 5.822, 5.715], [5.418, 0.226, 7.874], [6.086, 7.349, 7.212], [6.907, 8.88, 8.852], [9.542, 8.131, 6.963], [3.837, 6.009, 8.962], [2.136, 7.52, 0.622], [7.331, 1.492, 3.439], [7.127, 4.56, 1.435], [2.936, 0.417, 3.437], [5.024, 6.642, 0.403], [7.594, 2.591, 6.081], [9.982, 5.655, 1.025], [5.323, 0.597, 5.192], [7.503, 8.103, 1.444], [0.614, 9.039, 4.446], [6.929, 6.162, 9.483], [10.622, 8.426, 1.448], [0.141, 2.189, 9.771], [6.446, 4.509, 4.496], [3.069, 1.699, 8.504], [4.892, 2.602, 2.927], [0.728, 10.758, 7.653], [10.248, 10.679, 10.696], [5.392, 1.385, 10.796], [4.416, 3.927, 0.265], [0.909, 6.567, 3.734], [5.987, 6.657, 3.086], [9.671, 2.335, 1.05], [7.885, 5.562, 6.811], [3.797, 8.782, 8.551]]}}, "run_times": ["melt and quench on the learned potential PET-MAD-S 1.6 (with VASP's single points, to correct its pressure), 6 runs (97 to 100 atoms): 2,519 to 5,606 s each on 16 vCPUs (AMD EPYC, Intel Xeon).", "r²SCAN+rVV10 relaxation in VASP, 6 runs (97 to 100 atoms): 448 to 6,295 s each on 16 vCPUs (AMD EPYC, Intel Xeon).", "r²SCAN response to a field in VASP, 4 runs (97 to 100 atoms): 1,029 to 4,708 s each on 16 vCPUs (AMD EPYC, Intel Xeon).", "r²SCAN+rVV10 force constants in VASP, 4 runs (97 to 100 atoms): 947 to 1,392 s each on 16 vCPUs (AMD EPYC).", "r²SCAN+rVV10 elastic constants in VASP, 6 runs (97 to 100 atoms): 1,264 to 2,125 s each on 16 vCPUs (AMD EPYC, Intel Xeon).", "HSE06 levels in VASP, 4 runs (97 to 100 atoms): 318 to 439 s each on 16 vCPUs (AMD EPYC, Intel Xeon).", "r²SCAN optical spectrum in VASP, 4 runs (97 to 100 atoms): 1,349 to 1,539 s each on 16 vCPUs (AMD EPYC)."]}